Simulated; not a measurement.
{"series": "A film of tetragonal (P4mm) PbTiO₃ (001), 17 cation planes thick, ending in PbO, at the polar bulk's lattice, between RuO₂-ended SrRuO₃(001) electrodes", "what_changes": "the interlayer, one plane thick, at the top face", "about": "These values are gathered from the members' own records, and the series may have further members that aren't given here. A pair of members is compared in the methods that have both. The methods disagree on it if two put it in opposite orders, each by more than any stated margin, and it's otherwise too close to tell if one is within that margin. Signs are counted likewise. A percentage is null where the mean size is within the margin. Agreement between methods doesn't show that they're right.", "quantities": [{"quantity": "the electron barrier at the top electrode, with the polarisation pointing towards it, with HSE06's band edges, in eV", "methods_and_checks": ["Each is a shorted, periodic stack at 0 K, relaxed in r²SCAN+rVV10 in VASP from one domain, with interfaces that the learned potential PET-MAD proposed. The other methods are single points on that structure. The electrodes are strained onto the film, by amounts and in cells that can differ between members. An alloy is one ordered arrangement. A stack with an electrode of pure Fe, Co or Ni has collinear spin, and any other has no spin, even if it's magnetic. A barrier is the distance from the Fermi level to the film's band edge, extrapolated to its outermost cations along the straight line of the electrostatic potential at its middle's atoms, whose slope is the field. In a polar (001) fluorite that line is fitted with a tail from each face, which falls to 31% a plane, so its field is the one that the middle would have without the faces' distortions. The values with HSE06's edges are r²SCAN+rVV10's, moved by HSE06's shift of the edge in the film's bulk, so for one bulk their changes are r²SCAN+rVV10's own. These ideal interfaces miss our marks against measured ones, which are rough, oxidised and full of defects. Our 52 barriers with HSE06's edges are a mean of 0.6 eV (28%) off, counting three that we couldn't calculate as wholly wrong, and their changes between electrodes 0.47 eV (94%), with 71% of signs right. In GaN the Fermi level always came out too near the valence band, by up to 1.2 eV. In our own tests, HSE06 in the whole stack differed from its edges alone by a mean of 0.15 eV, and by up to 0.7 (25%). An electrode twice as thick moved two stacks' barriers by up to 0.07 eV (3%), and Quantum ESPRESSO matched VASP's PBEsol barriers to a mean of 0.01 eV (under 1%). Faces of nearly the same energy can have very different barriers, and the search can miss a lower one. Between HfO₂, Hf₀.₅Zr₀.₅O₂ and ZrO₂ on one electrode, beyond the usual shift between those films, 30% of the barriers differed by over 0.25 eV (14% of their mean), and the worst by 2.5 eV, which can reverse the change on switching. So such a difference may come from the face that was found, and not from the film or electrode."], "members": [{"member": "Ba in place of all the outermost cations", "note": "It has doubts on the k-mesh, spin and carriers that may spill into the film in r²SCAN+rVV10. "}, {"member": "Ca in place of all the outermost cations", "note": "It has doubts on spin and carriers that may spill into the film in r²SCAN+rVV10.", "HSE06's edges on r²SCAN+rVV10's line-up": 0.52}, {"member": "Sr in place of all the outermost cations", "note": "It has doubts on the k-mesh, spin and carriers that may spill into the film in r²SCAN+rVV10. "}, {"member": "no change", "note": "It has doubts on the k-mesh, spin and carriers that may spill into the film in r²SCAN+rVV10.", "HSE06's edges on r²SCAN+rVV10's line-up": 0.57}]}, {"quantity": "the electron barrier at the top electrode, with the polarisation pointing towards it, in eV", "methods_and_checks": ["Each is a shorted, periodic stack at 0 K, relaxed in r²SCAN+rVV10 in VASP from one domain, with interfaces that the learned potential PET-MAD proposed. The other methods are single points on that structure. The electrodes are strained onto the film, by amounts and in cells that can differ between members. An alloy is one ordered arrangement. A stack with an electrode of pure Fe, Co or Ni has collinear spin, and any other has no spin, even if it's magnetic. A barrier is the distance from the Fermi level to the film's band edge, extrapolated to its outermost cations along the straight line of the electrostatic potential at its middle's atoms, whose slope is the field. In a polar (001) fluorite that line is fitted with a tail from each face, which falls to 31% a plane, so its field is the one that the middle would have without the faces' distortions. These ideal interfaces miss our marks against measured ones, which are rough, oxidised and full of defects. Our 52 barriers with HSE06's edges are a mean of 0.6 eV (28%) off, counting three that we couldn't calculate as wholly wrong, and their changes between electrodes 0.47 eV (94%), with 71% of signs right. In GaN the Fermi level always came out too near the valence band, by up to 1.2 eV. In our own tests, HSE06 in the whole stack differed from its edges alone by a mean of 0.15 eV, and by up to 0.7 (25%). An electrode twice as thick moved two stacks' barriers by up to 0.07 eV (3%), and Quantum ESPRESSO matched VASP's PBEsol barriers to a mean of 0.01 eV (under 1%). Faces of nearly the same energy can have very different barriers, and the search can miss a lower one. Between HfO₂, Hf₀.₅Zr₀.₅O₂ and ZrO₂ on one electrode, beyond the usual shift between those films, 30% of the barriers differed by over 0.25 eV (14% of their mean), and the worst by 2.5 eV, which can reverse the change on switching. So such a difference may come from the face that was found, and not from the film or electrode."], "members": [{"member": "Ba in place of all the outermost cations", "note": "It has doubts on the k-mesh, spin and carriers that may spill into the film in r²SCAN+rVV10. ", "r²SCAN+rVV10": -0.26, "PBEsol": -0.29, "LDA": -0.3, "RPBE": -0.28}, {"member": "Ca in place of all the outermost cations", "note": "It has doubts on spin and carriers that may spill into the film in r²SCAN+rVV10.", "r²SCAN+rVV10": 0.0, "PBEsol": -0.15, "LDA": -0.18, "TASK": 0.08}, {"member": "Sr in place of all the outermost cations", "note": "It has doubts on the k-mesh, spin and carriers that may spill into the film in r²SCAN+rVV10. ", "r²SCAN+rVV10": -0.29, "PBEsol": -0.32, "LDA": -0.32, "RPBE": -0.31, "TASK": -0.26}, {"member": "no change", "note": "It has doubts on the k-mesh, spin and carriers that may spill into the film in r²SCAN+rVV10.", "PBEsol": -0.14, "LDA": -0.17, "TASK": 0.14}]}, {"quantity": "the electron barrier at the top electrode, with the polarisation pointing away from it, with HSE06's band edges, in eV", "methods_and_checks": ["Each is a shorted, periodic stack at 0 K, relaxed in r²SCAN+rVV10 in VASP from one domain, with interfaces that the learned potential PET-MAD proposed. The other methods are single points on that structure. The electrodes are strained onto the film, by amounts and in cells that can differ between members. An alloy is one ordered arrangement. A stack with an electrode of pure Fe, Co or Ni has collinear spin, and any other has no spin, even if it's magnetic. A barrier is the distance from the Fermi level to the film's band edge, extrapolated to its outermost cations along the straight line of the electrostatic potential at its middle's atoms, whose slope is the field. In a polar (001) fluorite that line is fitted with a tail from each face, which falls to 31% a plane, so its field is the one that the middle would have without the faces' distortions. The values with HSE06's edges are r²SCAN+rVV10's, moved by HSE06's shift of the edge in the film's bulk, so for one bulk their changes are r²SCAN+rVV10's own. These ideal interfaces miss our marks against measured ones, which are rough, oxidised and full of defects. Our 52 barriers with HSE06's edges are a mean of 0.6 eV (28%) off, counting three that we couldn't calculate as wholly wrong, and their changes between electrodes 0.47 eV (94%), with 71% of signs right. In GaN the Fermi level always came out too near the valence band, by up to 1.2 eV. In our own tests, HSE06 in the whole stack differed from its edges alone by a mean of 0.15 eV, and by up to 0.7 (25%). An electrode twice as thick moved two stacks' barriers by up to 0.07 eV (3%), and Quantum ESPRESSO matched VASP's PBEsol barriers to a mean of 0.01 eV (under 1%). Faces of nearly the same energy can have very different barriers, and the search can miss a lower one. Between HfO₂, Hf₀.₅Zr₀.₅O₂ and ZrO₂ on one electrode, beyond the usual shift between those films, 30% of the barriers differed by over 0.25 eV (14% of their mean), and the worst by 2.5 eV, which can reverse the change on switching. So such a difference may come from the face that was found, and not from the film or electrode."], "members": [{"member": "Ba in place of all the outermost cations", "note": "It has doubts on the k-mesh, spin and carriers that may spill into the film in r²SCAN+rVV10. ", "HSE06's edges on r²SCAN+rVV10's line-up": 2.15}, {"member": "Ca in place of all the outermost cations", "note": "It has doubts on spin and carriers that may spill into the film in r²SCAN+rVV10.", "HSE06's edges on r²SCAN+rVV10's line-up": 2.07}, {"member": "La in place of all the outermost cations", "note": "Polarised upwards: Its polarisation reversed. The film is reconstructed at both faces, which can move a barrier by several tenths of an eV. It has doubts on the k-mesh, spin and carriers that may spill into the film in r²SCAN+rVV10. ", "HSE06's edges on r²SCAN+rVV10's line-up": 1.31}, {"member": "Sr in place of all the outermost cations", "note": "It has doubts on the k-mesh, spin and carriers that may spill into the film in r²SCAN+rVV10. "}, {"member": "no change", "note": "It has doubts on the k-mesh, spin and carriers that may spill into the film in r²SCAN+rVV10.", "HSE06's edges on r²SCAN+rVV10's line-up": 1.89}]}, {"quantity": "the electron barrier at the top electrode, with the polarisation pointing away from it, in eV", "methods_and_checks": ["Each is a shorted, periodic stack at 0 K, relaxed in r²SCAN+rVV10 in VASP from one domain, with interfaces that the learned potential PET-MAD proposed. The other methods are single points on that structure. The electrodes are strained onto the film, by amounts and in cells that can differ between members. An alloy is one ordered arrangement. A stack with an electrode of pure Fe, Co or Ni has collinear spin, and any other has no spin, even if it's magnetic. A barrier is the distance from the Fermi level to the film's band edge, extrapolated to its outermost cations along the straight line of the electrostatic potential at its middle's atoms, whose slope is the field. In a polar (001) fluorite that line is fitted with a tail from each face, which falls to 31% a plane, so its field is the one that the middle would have without the faces' distortions. These ideal interfaces miss our marks against measured ones, which are rough, oxidised and full of defects. Our 52 barriers with HSE06's edges are a mean of 0.6 eV (28%) off, counting three that we couldn't calculate as wholly wrong, and their changes between electrodes 0.47 eV (94%), with 71% of signs right. In GaN the Fermi level always came out too near the valence band, by up to 1.2 eV. In our own tests, HSE06 in the whole stack differed from its edges alone by a mean of 0.15 eV, and by up to 0.7 (25%). An electrode twice as thick moved two stacks' barriers by up to 0.07 eV (3%), and Quantum ESPRESSO matched VASP's PBEsol barriers to a mean of 0.01 eV (under 1%). Faces of nearly the same energy can have very different barriers, and the search can miss a lower one. Between HfO₂, Hf₀.₅Zr₀.₅O₂ and ZrO₂ on one electrode, beyond the usual shift between those films, 30% of the barriers differed by over 0.25 eV (14% of their mean), and the worst by 2.5 eV, which can reverse the change on switching. So such a difference may come from the face that was found, and not from the film or electrode."], "members": [{"member": "Ba in place of all the outermost cations", "note": "It has doubts on the k-mesh, spin and carriers that may spill into the film in r²SCAN+rVV10. ", "r²SCAN+rVV10": 1.63, "PBEsol": 1.25, "LDA": 1.19, "RPBE": 1.33, "TASK": 1.9}, {"member": "Ca in place of all the outermost cations", "note": "It has doubts on spin and carriers that may spill into the film in r²SCAN+rVV10.", "PBEsol": 1.18, "LDA": 1.13, "RPBE": 1.25, "TASK": 1.8}, {"member": "La in place of all the outermost cations", "note": "Polarised upwards: Its polarisation reversed. The film is reconstructed at both faces, which can move a barrier by several tenths of an eV. It has doubts on the k-mesh, spin and carriers that may spill into the film in r²SCAN+rVV10. ", "r²SCAN+rVV10": 0.79, "PBEsol": 0.5, "LDA": 0.45, "RPBE": 0.58}, {"member": "Sr in place of all the outermost cations", "note": "It has doubts on the k-mesh, spin and carriers that may spill into the film in r²SCAN+rVV10. ", "r²SCAN+rVV10": 1.68, "PBEsol": 1.3, "LDA": 1.25, "RPBE": 1.38, "TASK": 1.95}, {"member": "no change", "note": "It has doubts on the k-mesh, spin and carriers that may spill into the film in r²SCAN+rVV10.", "r²SCAN+rVV10": 1.37, "PBEsol": 1.04, "LDA": 0.99, "RPBE": 1.12, "TASK": 1.64}]}, {"quantity": "the upward polarisation in the film's middle, as a share of the bulk's at the same strain, after relaxing from the upward state", "methods_and_checks": ["Each is a shorted, periodic stack at 0 K, relaxed in r²SCAN+rVV10 in VASP from one domain, with interfaces that the learned potential PET-MAD proposed. The other methods are single points on that structure. The electrodes are strained onto the film, by amounts and in cells that can differ between members. An alloy is one ordered arrangement. A stack with an electrode of pure Fe, Co or Ni has collinear spin, and any other has no spin, even if it's magnetic. The barriers' changes on switching also miss our mark. Eight are a mean of 0.7 eV (130%) from measured ones, which is worse than guessing no change. SrRuO₃'s screening length on BaTiO₃ is 2.1 and 3.4 times two measured ones. An electrode twice as thick moved two stacks' changes by 0.05 eV (14 and 10%). Faces of nearly the same energy can have very different barriers, and the search can miss a lower one. Between HfO₂, Hf₀.₅Zr₀.₅O₂ and ZrO₂ on one electrode, beyond the usual shift between those films, 30% of the barriers differed by over 0.25 eV (14% of their mean), and the worst by 2.5 eV, which can reverse the change on switching. So such a difference may come from the face that was found, and not from the film or electrode."], "members": [{"member": "Ba in place of all the outermost cations", "note": "It has doubts on the k-mesh, spin and carriers that may spill into the film in r²SCAN+rVV10. ", "r²SCAN+rVV10": 0.54}, {"member": "Ca in place of all the outermost cations", "note": "It has doubts on spin and carriers that may spill into the film in r²SCAN+rVV10.", "r²SCAN+rVV10": 0.69}, {"member": "La in place of all the outermost cations", "note": "Polarised upwards: Its polarisation reversed. The film is reconstructed at both faces, which can move a barrier by several tenths of an eV. It has doubts on the k-mesh, spin and carriers that may spill into the film in r²SCAN+rVV10. ", "r²SCAN+rVV10": -0.86}, {"member": "Sr in place of all the outermost cations", "note": "It has doubts on the k-mesh, spin and carriers that may spill into the film in r²SCAN+rVV10. ", "r²SCAN+rVV10": 0.58}, {"member": "no change", "note": "It has doubts on the k-mesh, spin and carriers that may spill into the film in r²SCAN+rVV10.", "r²SCAN+rVV10": 0.76}]}, {"quantity": "the downward polarisation in the film's middle, as a share of the bulk's at the same strain, after relaxing from the downward state", "methods_and_checks": ["Each is a shorted, periodic stack at 0 K, relaxed in r²SCAN+rVV10 in VASP from one domain, with interfaces that the learned potential PET-MAD proposed. The other methods are single points on that structure. The electrodes are strained onto the film, by amounts and in cells that can differ between members. An alloy is one ordered arrangement. A stack with an electrode of pure Fe, Co or Ni has collinear spin, and any other has no spin, even if it's magnetic. The barriers' changes on switching also miss our mark. Eight are a mean of 0.7 eV (130%) from measured ones, which is worse than guessing no change. SrRuO₃'s screening length on BaTiO₃ is 2.1 and 3.4 times two measured ones. An electrode twice as thick moved two stacks' changes by 0.05 eV (14 and 10%). Faces of nearly the same energy can have very different barriers, and the search can miss a lower one. Between HfO₂, Hf₀.₅Zr₀.₅O₂ and ZrO₂ on one electrode, beyond the usual shift between those films, 30% of the barriers differed by over 0.25 eV (14% of their mean), and the worst by 2.5 eV, which can reverse the change on switching. So such a difference may come from the face that was found, and not from the film or electrode."], "members": [{"member": "Ba in place of all the outermost cations", "note": "It has doubts on the k-mesh, spin and carriers that may spill into the film in r²SCAN+rVV10. ", "r²SCAN+rVV10": 0.65}, {"member": "Ca in place of all the outermost cations", "note": "It has doubts on spin and carriers that may spill into the film in r²SCAN+rVV10.", "r²SCAN+rVV10": 0.68}, {"member": "La in place of all the outermost cations", "note": "Polarised upwards: Its polarisation reversed. The film is reconstructed at both faces, which can move a barrier by several tenths of an eV. It has doubts on the k-mesh, spin and carriers that may spill into the film in r²SCAN+rVV10. ", "r²SCAN+rVV10": 0.87}, {"member": "Sr in place of all the outermost cations", "note": "It has doubts on the k-mesh, spin and carriers that may spill into the film in r²SCAN+rVV10. ", "r²SCAN+rVV10": 0.59}]}, {"quantity": "the top electrode's electron barrier with the polarisation pointing away from it, less that with it pointing towards it, in eV", "methods_and_checks": ["Each is a shorted, periodic stack at 0 K, relaxed in r²SCAN+rVV10 in VASP from one domain, with interfaces that the learned potential PET-MAD proposed. The other methods are single points on that structure. The electrodes are strained onto the film, by amounts and in cells that can differ between members. An alloy is one ordered arrangement. A stack with an electrode of pure Fe, Co or Ni has collinear spin, and any other has no spin, even if it's magnetic. A barrier is the distance from the Fermi level to the film's band edge, extrapolated to its outermost cations along the straight line of the electrostatic potential at its middle's atoms, whose slope is the field. In a polar (001) fluorite that line is fitted with a tail from each face, which falls to 31% a plane, so its field is the one that the middle would have without the faces' distortions. A cubic electrode on a perovskite starts from one registry in both polarities, and otherwise each polarity has its own lowest interfaces. A change in their bonding can outweigh the imperfect screening, and reverse the sign. The barriers' changes on switching also miss our mark. Eight are a mean of 0.7 eV (130%) from measured ones, which is worse than guessing no change. SrRuO₃'s screening length on BaTiO₃ is 2.1 and 3.4 times two measured ones. An electrode twice as thick moved two stacks' changes by 0.05 eV (14 and 10%). Faces of nearly the same energy can have very different barriers, and the search can miss a lower one. Between HfO₂, Hf₀.₅Zr₀.₅O₂ and ZrO₂ on one electrode, beyond the usual shift between those films, 30% of the barriers differed by over 0.25 eV (14% of their mean), and the worst by 2.5 eV, which can reverse the change on switching. So such a difference may come from the face that was found, and not from the film or electrode."], "members": [{"member": "Ba in place of all the outermost cations", "note": "It has doubts on the k-mesh, spin and carriers that may spill into the film in r²SCAN+rVV10. "}, {"member": "Ca in place of all the outermost cations", "note": "It has doubts on spin and carriers that may spill into the film in r²SCAN+rVV10.", "r²SCAN+rVV10": 1.55, "PBEsol": 1.32, "LDA": 1.31, "RPBE": 1.35, "TASK": 1.72}, {"member": "Sr in place of all the outermost cations", "note": "It has doubts on the k-mesh, spin and carriers that may spill into the film in r²SCAN+rVV10. "}, {"member": "no change", "note": "It has doubts on the k-mesh, spin and carriers that may spill into the film in r²SCAN+rVV10.", "r²SCAN+rVV10": 1.32, "PBEsol": 1.18, "LDA": 1.16, "RPBE": 1.22, "TASK": 1.5}]}, {"quantity": "the top electrode's effective screening length, in Å", "methods_and_checks": ["Each is a shorted, periodic stack at 0 K, relaxed in r²SCAN+rVV10 in VASP from one domain, with interfaces that the learned potential PET-MAD proposed. The other methods are single points on that structure. The electrodes are strained onto the film, by amounts and in cells that can differ between members. An alloy is one ordered arrangement. A stack with an electrode of pure Fe, Co or Ni has collinear spin, and any other has no spin, even if it's magnetic. A barrier is the distance from the Fermi level to the film's band edge, extrapolated to its outermost cations along the straight line of the electrostatic potential at its middle's atoms, whose slope is the field. In a polar (001) fluorite that line is fitted with a tail from each face, which falls to 31% a plane, so its field is the one that the middle would have without the faces' distortions. The effective screening length is ε₀ times the barrier's change on switching, over the displacement field's. A cubic electrode on a perovskite starts from one registry in both polarities, and otherwise each polarity has its own lowest interfaces. A change in their bonding can outweigh the imperfect screening, and reverse the sign. The barriers' changes on switching also miss our mark. Eight are a mean of 0.7 eV (130%) from measured ones, which is worse than guessing no change. SrRuO₃'s screening length on BaTiO₃ is 2.1 and 3.4 times two measured ones. An electrode twice as thick moved two stacks' changes by 0.05 eV (14 and 10%). Faces of nearly the same energy can have very different barriers, and the search can miss a lower one. Between HfO₂, Hf₀.₅Zr₀.₅O₂ and ZrO₂ on one electrode, beyond the usual shift between those films, 30% of the barriers differed by over 0.25 eV (14% of their mean), and the worst by 2.5 eV, which can reverse the change on switching. So such a difference may come from the face that was found, and not from the film or electrode."], "members": [{"member": "Ba in place of all the outermost cations", "note": "It has doubts on the k-mesh, spin and carriers that may spill into the film in r²SCAN+rVV10. "}, {"member": "Ca in place of all the outermost cations", "note": "It has doubts on spin and carriers that may spill into the film in r²SCAN+rVV10.", "r²SCAN+rVV10": 0.114}, {"member": "Sr in place of all the outermost cations", "note": "It has doubts on the k-mesh, spin and carriers that may spill into the film in r²SCAN+rVV10. "}, {"member": "no change", "note": "It has doubts on the k-mesh, spin and carriers that may spill into the film in r²SCAN+rVV10.", "r²SCAN+rVV10": 0.086}]}, {"quantity": "the built-in voltage, as the top's electron barrier less the bottom's at no displacement field, in V", "methods_and_checks": ["Each is a shorted, periodic stack at 0 K, relaxed in r²SCAN+rVV10 in VASP from one domain, with interfaces that the learned potential PET-MAD proposed. The other methods are single points on that structure. The electrodes are strained onto the film, by amounts and in cells that can differ between members. An alloy is one ordered arrangement. A stack with an electrode of pure Fe, Co or Ni has collinear spin, and any other has no spin, even if it's magnetic. A barrier is the distance from the Fermi level to the film's band edge, extrapolated to its outermost cations along the straight line of the electrostatic potential at its middle's atoms, whose slope is the field. In a polar (001) fluorite that line is fitted with a tail from each face, which falls to 31% a plane, so its field is the one that the middle would have without the faces' distortions. The four built-in voltages that we checked against measurements were a mean of 1.3 V (about 190%) off, and two had the wrong sign. Faces of nearly the same energy can have very different barriers, and the search can miss a lower one. Between HfO₂, Hf₀.₅Zr₀.₅O₂ and ZrO₂ on one electrode, beyond the usual shift between those films, 30% of the barriers differed by over 0.25 eV (14% of their mean), and the worst by 2.5 eV, which can reverse the change on switching. So such a difference may come from the face that was found, and not from the film or electrode."], "members": [{"member": "Ba in place of all the outermost cations", "note": "It has doubts on the k-mesh, spin and carriers that may spill into the film in r²SCAN+rVV10. "}, {"member": "Ca in place of all the outermost cations", "note": "It has doubts on spin and carriers that may spill into the film in r²SCAN+rVV10.", "LDA": 0.08, "TASK": 0.06}, {"member": "Sr in place of all the outermost cations", "note": "It has doubts on the k-mesh, spin and carriers that may spill into the film in r²SCAN+rVV10. "}]}, {"quantity": "the energy polarised upwards less downwards, in J/m²", "methods_and_checks": ["Each is a shorted, periodic stack at 0 K, relaxed in r²SCAN+rVV10 in VASP from one domain, with interfaces that the learned potential PET-MAD proposed. The other methods are single points on that structure. The electrodes are strained onto the film, by amounts and in cells that can differ between members. An alloy is one ordered arrangement. A stack with an electrode of pure Fe, Co or Ni has collinear spin, and any other has no spin, even if it's magnetic. These energies have no measured values to be checked against. Faces of nearly the same energy can have very different barriers, and the search can miss a lower one. Between HfO₂, Hf₀.₅Zr₀.₅O₂ and ZrO₂ on one electrode, beyond the usual shift between those films, 30% of the barriers differed by over 0.25 eV (14% of their mean), and the worst by 2.5 eV, which can reverse the change on switching. So such a difference may come from the face that was found, and not from the film or electrode."], "members": [{"member": "Ba in place of all the outermost cations", "note": "It has doubts on the k-mesh, spin and carriers that may spill into the film in r²SCAN+rVV10. ", "LDA": -0.18, "RPBE": 0.35}, {"member": "Ca in place of all the outermost cations", "note": "It has doubts on spin and carriers that may spill into the film in r²SCAN+rVV10.", "r²SCAN+rVV10": -0.09, "PBEsol": -0.09, "LDA": -0.11, "RPBE": -0.06}, {"member": "Sr in place of all the outermost cations", "note": "It has doubts on the k-mesh, spin and carriers that may spill into the film in r²SCAN+rVV10. ", "PBEsol": -0.09, "LDA": -0.14}]}]}